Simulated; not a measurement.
{"formula": "SrGa2O(BO3)2", "space_group": "R32", "property": "lattice thermal conductivity", "of": {"temperature_K": 300}, "method": {"name": "harmonic phonons by finite displacements in r²SCAN", "program": "Our DFT code for the forces and phonopy 4.13 for the interpolation, with our own scripts for the force constants and sums", "known_error": "In our tests of r²SCAN, 11 of 136 crystals with a measured structure had an imaginary mode, and in 7 crystals whose lowest mode was at 20i to 73i cm⁻¹, VASP's lay within 9 cm⁻¹ of it."}, "notes": ["The remaining notes are on the crystal's structure and ground state.", "The gap in r²SCAN is typically 20 to 30% too narrow, by our tests."], "caution": "Some of these results are doubtful; see the notes after them.", "structure": {"cell": {"a": 4.938, "c": 24.954}, "sites": [["Sr", "3a", 0, 0, 0], ["Ga", "6c", 0, 0, 0.4301], ["B", "6c", 0, 0, 0.2659], ["O", "3b", 0, 0, 0.5], ["O", "18f", 0.0384, 0.7434, 0.2685]], "relaxed_in": "r²SCAN", "starting_structure": "a calculated one from the Alexandria database"}, "values": {"conductivity_W_per_m_K": null}, "ground_state": {"method": "r²SCAN", "program": "our DFT code", "energy_above_hull_meV_per_atom": 46, "magnetic_order": "none"}, "notes_on_the_results": {"notes": ["No conductivity was calculated, since the Boltzmann equation needs every phonon to be real.", "There are imaginary modes at 4 of the 4 wavevectors that were calculated. The lowest calculated mode is 61i cm⁻¹ at Γ. It has 89% of its kinetic energy on O. O moves furthest. So the crystal would distort at 0 K, unless zero-point motion prevents it. Heat can make such a structure stable, which harmonic phonons can't show.", "The remaining notes are on the crystal's structure and ground state.", "Another structure of this formula, a measured one (COD 6000027) in space group Cmcm, lies 40 meV per atom below the crystal."]}, "run_times": {"this_property": ["Our DFT code, r²SCAN single point, 15 runs (12 atoms, 128 k-points): 23 to 46 s each on 4 vCPUs, summing to 8.5 min.", "Our DFT code, r²SCAN single point, 44 runs (24 atoms, 64 k-points): 6 to 27 s each on 16 vCPUs, summing to 11 min.", "Our DFT code, r²SCAN DFPT permittivity and Born charges with their ground state (12 atoms, 64 k-points, further k-points of its own for the field's response): 6 s on 16 vCPUs (AMD EPYC).", "phonopy, phonon spectrum and thermal properties from given force constants (12 atoms): 8 s on 4 vCPUs (Intel Xeon).", "phonopy, phonon density of states from given force constants (12 atoms): 4 s on 4 vCPUs (Intel Xeon).", "Together these used 3.5 vCPU-hours."]}}